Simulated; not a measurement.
{"reaction": "Sr(acac)2 + H2O → Sr(OH)(acac) + Hacac", "what": "Exchange of acac in bis(acetylacetonato)strontium with H2O, in the gas", "ligands": {"acac": "acetylacetonato", "OH": "hydroxo"}, "about": "Each species is calculated as one uncharged molecule in vacuum, in its lowest form found, whatever its form in a real solid, liquid or vapour. Molecules are chosen to fill series, and some have never been made.", "series": ["Exchange of acac in M(acac)2 with H2O, in the gas", "Exchange of X in SrX2 with H2O, in the gas"], "method": {"program": "The DFT code, in Gaussian basis sets, with all electrons and scalar relativity (X2C).", "structures": "Shapes, conformers and spins were searched with the learned potential OrbMol-v2. The lowest few of each spin were then relaxed in PBE0-D3(BJ), which also gave the harmonic vibrations. That used x2c-TZVPPall on C and H, and the energies' basis on other atoms.", "energies": "Single points on those structures, each with a search for lower electronic states, in x2c-TZVPPall (quadruple zeta from K on) with added diffuse functions, and with no counterpoise correction. Open shells are unrestricted, and so is a singlet where that lowers it. Each species has the spin that is lowest in ωB97M-V, which is the main method. ωB97M(2) is a double hybrid.", "CCSD(T)": "On restricted Hartree–Fock orbitals, in x2c-TZVPPall, plus MP2's change on going to x2c-QZVPPall with added diffuse functions. Hf to Hg instead have cc-pwCVTZ-PP and cc-pwCVQZ-PP, with core potentials. The valence is correlated, with any shells just under it, and the rest is frozen. It isn't extrapolated to a complete basis.", "thermal_terms": "An ideal gas at 1 bar, of rigid rotors with PBE0-D3(BJ)'s unscaled harmonic vibrations. The entropy of modes under about 100 cm⁻¹ is damped by Grimme's formula. Only one conformer counts, so entropies and free energies of floppy molecules are rough. All the methods share these terms, and the spin–orbit shift.", "charges_and_bond_orders": "Intrinsic charges and spin populations come from the DFT code's own form of intrinsic atomic orbitals, and bond orders are Wiberg–Mayer indices in similar orbitals.", "spin_orbit_coupling": "Its shift is that of self-consistent two-component PBE0, in a triple-zeta basis with spin–orbit core potentials on heavy atoms. A light degenerate radical has its first-order lowering instead, and a free F, Cl or Br atom has its hydride's shift plus that lowering (an atom's from the DFT code's built-in PBE atom)."}, "check_against_measurements": "This reaction counts as unchecked, as the check had too few cases like it. On 30 measured exchange enthalpies (nearly all the mean, per ligand, of replacing all of a centre's halides, methyls or hydrides with HF or water), ωB97M-V is off by a mean of 5 kJ/mol (11%), and passes the marks that were set beforehand.", "check_of_the_search": "Of 139 random reactions that were searched again, with 2.5 times the effort and other random starts, 0 of 263 species and 2 of 32 saddles came out over 4 kJ/mol lower. The largest fall in a barrier was 41 kJ/mol (13%). The reaction enthalpies moved by a mean of 0.1 kJ/mol (0.04%). That leaves out 1 whose repeat hadn't ended.", "products_less_reactants": {"enthalpy_at_298_K_kJ_per_mol": {"ωB97M-V": 124.3, "PBE0-D3(BJ)": 121.3, "r²SCAN-D4": 119.8, "ωB97M(2)": 125.0, "CCSD(T)": 130.3}, "agreement": "The 5 values agree on its sign. They span 10 kJ/mol, or 8% of ωB97M-V's.", "its_parts_kJ_per_mol": {"ωB97M-V electronic energy": 124.8, "spin–orbit shift": 0.0, "PBE0-D3(BJ) zero-point energy": 4.7, "heating to 298 K": -5.1}, "PBE0-D3(BJ)_entropy_at_298_K_J_per_mol_K": 52, "ωB97M-V_Gibbs_energy_at_1_bar_kJ_per_mol": {"298 K": 109, "500 K": 97, "700 K": 84}, "D3(BJ)_dispersion's_part_of_PBE0's_value_kJ_per_mol": 4.5}, "barrier": {"path": "One step, in the reactant's spin, in which one molecule of the co-reactant binds to the centre, and passes a hydrogen to the leaving ligand's donor atom. No other mechanism was searched, and one may be faster. Any complex of the two reactants isn't calculated here. Where a Lewis acid meets a base such as NH3 or H2O, the barrier from their complex can be higher by 100 kJ/mol or more.", "no_result": "In 32 tries the learned potential OrbMol-v2 found no saddle point that joins these reactants and products. That doesn't show that there is none."}, "species": [{"species": "Sr(acac)2", "name": "bis(acetylacetonato)strontium", "formula": "C10H14O4Sr", "spin": "singlet", "starts_relaxed": {"by the learned potential": 32, "by DFT, until clearly higher": 2}, "in_PBE0-D3(BJ)": {"bonds_to_the_centre": [{"ligand": "acac", "count": 2, "binds": "by 2 of its 2 possible donor atoms", "distances_Å": {"Sr–O": [2.374, 2.375]}, "sum_of_those_bonds'_orders": 0.28, "ligand's_intrinsic_charge_e": -0.92}], "angles_degrees": {"O–Sr–O": [75, 129]}, "centre's_charge_e": {"intrinsic": 1.84, "Bader": 1.71}, "dipole_moment_D": 0.01, "highest_filled_level_eV": -6.33, "orbital_gap_eV": 5.25, "zero_point_energy_kJ_per_mol": 586.7, "entropy_at_298_K_J_per_mol_K": 584, "strongest_harmonic_infrared_bands_[cm⁻¹,km/mol]": [[1451, 527], [1471, 177], [1515, 755], [1564, 760], [1651, 1423]], "atoms_Å": "Sr 0.000 0.000 0.000; C -2.845 2.214 3.022; C -2.164 1.043 2.367; O -1.364 1.317 1.431; C -2.465 -0.246 2.835; C -1.934 -1.452 2.350; C -2.385 -2.736 2.990; O -1.099 -1.561 1.411; H -3.406 2.767 2.265; H -2.085 2.894 3.413; H -3.517 1.921 3.826; H -3.174 -0.317 3.648; H -1.513 -3.265 3.379; H -3.103 -2.583 3.794; H -2.830 -3.376 2.225; C 4.481 0.386 -1.378; C 2.990 0.265 -1.538; O 2.318 0.204 -0.472; C 2.463 0.227 -2.839; C 1.106 0.117 -3.184; C 0.743 0.096 -4.644; O 0.146 0.032 -2.370; H 4.703 1.280 -0.791; H 4.847 -0.469 -0.806; H 5.008 0.437 -2.328; H 3.170 0.289 -3.654; H 0.066 0.927 -4.852; H 1.609 0.163 -5.299; H 0.194 -0.823 -4.860"}}, {"species": "H2O", "name": "water", "formula": "H2O", "smiles": "O", "spin": "singlet"}, {"species": "Sr(OH)(acac)", "name": "(acetylacetonato)(hydroxo)strontium", "formula": "C5H8O3Sr", "spin": "singlet", "starts_relaxed": {"by the learned potential": 32, "by DFT, until clearly higher": 1}, "in_PBE0-D3(BJ)": {"bonds_to_the_centre": [{"ligand": "OH", "count": 1, "distances_Å": {"Sr–O": 2.15}, "bond_order": 0.34, "relaxed_force_constant_N_per_m": 199, "ligand's_intrinsic_charge_e": -0.96}, {"ligand": "acac", "count": 1, "binds": "by 2 of its 2 possible donor atoms", "distances_Å": {"Sr–O": [2.378, 2.379]}, "sum_of_those_bonds'_orders": 0.27, "ligand's_intrinsic_charge_e": -0.92}], "angles_degrees": {"O–Sr–O": [75, 135]}, "centre's_charge_e": {"intrinsic": 1.89, "Bader": 1.69}, "dipole_moment_D": 2.87, "highest_filled_level_eV": -6.41, "orbital_gap_eV": 5.35, "zero_point_energy_kJ_per_mol": 325.2, "entropy_at_298_K_J_per_mol_K": 457, "strongest_harmonic_infrared_bands_[cm⁻¹,km/mol]": [[505, 222], [1450, 279], [1514, 381], [1564, 389], [1659, 622]], "atoms_Å": "Sr 0.000 0.000 0.000; O -1.785 0.797 -0.896; H -2.530 1.240 -1.289; C 2.743 0.788 3.745; C 2.419 0.494 2.306; O 1.194 0.394 2.019; C 3.483 0.355 1.400; C 3.377 0.077 0.028; C 4.643 -0.041 -0.775; O 2.298 -0.087 -0.606; H 2.305 0.010 4.374; H 2.270 1.730 4.029; H 3.813 0.849 3.937; H 4.481 0.470 1.799; H 5.541 0.103 -0.177; H 4.675 -1.025 -1.247; H 4.622 0.697 -1.580"}}, {"species": "Hacac", "name": "acetylacetone (enol)", "formula": "C5H8O2", "smiles": "CC(=O)/C=C(/C)O", "spin": "singlet"}], "run_times": ["search over shapes, conformers and spins, with the learned potential OrbMol-v2, 4 runs (3 to 29 atoms): 13 to 210 s each on 4 vCPUs (AMD EPYC, Intel Xeon).", "PBE0-D3(BJ) relaxations and vibrations, in the DFT code (29 atoms): 384 s on 16 vCPUs (AMD EPYC).", "single points in four functionals, with PBE0's charges and bond orders, in the DFT code (29 atoms): 183 s on 16 vCPUs (AMD EPYC).", "PBE0-D3(BJ) relaxations and vibrations, in the DFT code, 2 runs (3 to 15 atoms): 7 to 47 s each on 4 vCPUs (AMD EPYC).", "single points in four functionals, with PBE0's charges and bond orders, in the DFT code, 2 runs (3 to 15 atoms): 13 to 66 s each on 4 vCPUs (AMD EPYC).", "PBE0-D3(BJ) relaxations and vibrations, in the DFT code (17 atoms): 229 s on 8 vCPUs (AMD EPYC).", "single points in four functionals, with PBE0's charges and bond orders, in the DFT code (17 atoms): 127 s on 8 vCPUs (AMD EPYC).", "PBE0 single points without and with spin–orbit coupling, in the DFT code (29 atoms): 19 s on 16 vCPUs (AMD EPYC).", "CCSD(T) in a triple-zeta basis, and MP2 in a quadruple-zeta one, in the DFT code (29 atoms): 59 s on one H200.", "PBE0 single points without and with spin–orbit coupling, in the DFT code, 2 runs (3 to 15 atoms): 3 to 7 s each on 4 vCPUs (AMD EPYC).", "CCSD(T) in a triple-zeta basis, and MP2 in a quadruple-zeta one, in the DFT code (3 atoms): 3 s on 4 vCPUs (AMD EPYC).", "PBE0 single points without and with spin–orbit coupling, in the DFT code (17 atoms): 12 s on 8 vCPUs (AMD EPYC).", "CCSD(T) in a triple-zeta basis, and MP2 in a quadruple-zeta one, in the DFT code, 2 runs (15 to 17 atoms): 54 to 665 s each on 16 vCPUs (AMD EPYC).", "search for the saddle point, with the learned potential OrbMol-v2 (32 atoms): 1,038 s on 4 vCPUs (AMD EPYC)."]}